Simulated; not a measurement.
{"material": "amorphous Al₇₄Si₂₆ oxynitride with 11% N", "nominal_atomic_percent": {"Al": 29.08, "N": 6.68, "O": 54.03, "Si": 10.22}, "how_its_cells_were_made": "The learned potential PET-MAD-S 1.6 cooled 6 melts of about 98 atoms (starting temperature 3700 to 4000 K) at 81 to 88 K/ps, with its pressure corrected to DFT's, to 45% of their starting temperature, and then to 300 K in a few ps. VASP, in r²SCAN+rVV10 without spin, then relaxed each glass's atoms and volume at 0 K. Springs kept the hot anions from pairing. So fast a quench leaves more disorder than a real glass has, and the composition may really crystallise or unmix.", "cell": "Number 5 of 6. One cell's values scatter about the glass's.", "atoms_in_the_cell": {"Al": 29, "N": 7, "O": 53, "Si": 10}, "structure": {"method": "A learned potential's quench, last relaxed in r²SCAN+rVV10 by our DFT code.", "cubic_cell_side_angstrom": 10.402, "positions_angstrom": {"Al": [[5.75, 0.73, 2.01], [7.4, 3.19, 6.99], [9.56, 2.61, 10.21], [0.9, 2.52, 7.56], [2.11, 5.31, 8.1], [0.69, 10.27, 7.11], [1.97, 4.5, 2.28], [4.15, 5.95, 0.21], [7.55, 10.3, 0.1], [3.12, 8.2, 9.61], [9.75, 6.68, 8.72], [2.74, 0.26, 9.14], [2.83, 3.26, 10.34], [1.97, 2.84, 4.86], [4.69, 6.53, 6.8], [0.22, 10.0, 10.31], [8.68, 0.94, 8.36], [2.45, 8.36, 5.17], [6.23, 2.79, 4.14], [1.04, 10.28, 3.92], [8.72, 0.7, 5.53], [8.9, 8.33, 2.08], [5.03, 1.84, 9.65], [3.08, 5.56, 4.89], [9.73, 8.09, 5.71], [10.03, 4.93, 6.22], [4.79, 9.24, 7.03], [7.66, 8.44, 7.64], [4.54, 10.31, 4.17]], "N": [[0.41, 5.46, 2.41], [0.84, 9.13, 5.65], [5.98, 5.69, 10.38], [5.13, 1.54, 3.46], [1.76, 9.27, 9.78], [2.18, 6.9, 4.1], [8.15, 9.2, 5.75]], "O": [[7.83, 1.46, 6.9], [1.34, 1.71, 3.69], [7.49, 9.82, 8.74], [8.44, 4.35, 6.31], [9.7, 2.2, 2.16], [8.02, 6.97, 9.18], [8.28, 1.43, 10.02], [4.93, 9.56, 2.32], [3.12, 6.44, 9.15], [1.99, 3.68, 8.8], [1.92, 1.01, 7.77], [10.3, 1.19, 6.25], [4.08, 9.48, 8.66], [0.48, 1.4, 0.21], [9.38, 4.25, 0.36], [0.14, 6.55, 10.26], [4.95, 1.72, 7.99], [8.44, 6.59, 1.34], [5.56, 8.93, 4.74], [1.01, 10.37, 2.08], [5.37, 5.26, 7.76], [3.0, 5.54, 6.64], [7.89, 1.97, 4.24], [10.02, 10.18, 8.52], [1.82, 2.91, 1.49], [5.89, 2.88, 5.91], [3.62, 8.04, 6.44], [2.84, 9.8, 4.19], [9.1, 9.36, 0.67], [5.85, 0.7, 0.25], [9.81, 2.56, 8.45], [5.97, 7.9, 7.29], [7.03, 3.52, 8.69], [7.19, 6.83, 4.69], [7.54, 0.66, 1.99], [10.23, 8.01, 3.15], [5.47, 6.8, 2.65], [3.35, 1.55, 10.17], [0.88, 3.63, 6.06], [4.68, 0.33, 6.02], [6.39, 4.43, 3.54], [0.37, 5.62, 7.73], [4.69, 3.6, 9.83], [6.57, 8.26, 0.66], [2.61, 4.19, 3.89], [4.82, 5.93, 5.04], [7.55, 8.72, 3.06], [4.05, 7.67, 0.72], [9.53, 0.22, 3.88], [9.32, 7.7, 7.38], [10.12, 6.36, 5.06], [3.07, 4.85, 0.96], [3.28, 2.51, 5.93]], "Si": [[0.6, 6.66, 3.62], [7.1, 8.49, 4.59], [4.65, 1.91, 6.46], [7.21, 6.79, 0.15], [0.88, 1.59, 1.91], [8.67, 1.27, 2.98], [5.88, 4.55, 9.09], [5.28, 8.13, 1.73], [9.87, 5.62, 1.0], [6.05, 5.94, 3.95]]}}, "density": {"method": "The volume that VASP's r²SCAN+rVV10 gave after the learned potential's quench.", "known_error": "It was 4% from the measured density (root mean square) in 45 oxide glasses and dense films.", "g_per_cm3": 2.96}, "thermal_conductivity": {"method": "Calculated by the harmonic theory of Allen and Feldman, in r²SCAN+rVV10 without spin, by our plane-wave PAW DFT code. That relaxed the cell's atoms again at its volume, to 0.003 eV/Å, and found its force constants by perturbation theory, at 500 eV and Γ. They were interpolated to 4×4×4 wavevectors, with the long-ranged forces of the Born charges. A mode's diffusivity sums its couplings to the others by the heat flux, and we gave that sum's delta function a Gaussian's standard deviation of 1.6 meV, which is four spacings of the lower half of the modes. The modes have Bose–Einstein statistics, and the structure is frozen at every temperature. Anharmonicity, the long free paths of sound waves, any electrons' heat and a film's interfaces are left out.", "known_error": "It usually reads low, and it failed its check on films. For about 55 bulk oxide glasses at room temperature, it gave a median 0.8 of the measured value, and 0.65 to 1.1 for eight in ten. About a quarter of those were measured as diffusivities, which we multiplied by our own heat capacities. For 19 oxide and nitride films the median was 0.8 too, but that range was 0.5 to 1.6, and it predicted the changes between one laboratory's films no better than assuming none. In–Zn and In–Ga–Zn oxides read 0.45 to 0.75, and no oxide of Hf or Zr could be checked. Other temperatures are nearly unchecked, and the cold values can be much lower still, as Si₃N₄'s was at 100 K.", "at_300_k_w_per_m_k": 1.28, "along_x_y_and_z_at_300_k_w_per_m_k": [1.18, 1.32, 1.34], "by_temperature_w_per_m_k": {"100 K": 0.498, "150 K": 0.782, "200 K": 0.999, "250 K": 1.16, "300 K": 1.28, "400 K": 1.44, "500 K": 1.53, "600 K": 1.59}}, "dielectric_response": {"method": "Perturbation theory in r²SCAN+rVV10 by our DFT code, on a shifted 2×2×2 mesh, with the ions' part from the harmonic modes at Γ. One soft mode can dominate that part in a cell.", "known_error": "These weren't themselves checked against measurements. In 356 oxide cells both constants were a median 2% above those of a method in VASP, whose static constant erred by about 25% against measured oxides. That one was 1.6 to 1.8 times too high for five of nine films with much La or Zr, and only 0.4 to 0.6 of the four highest measured constants, those of Nb₂O₅, SrTa₂O₆, LaLuO₃ and a bismuth borate.", "electronic_dielectric_constant": 2.84, "static_dielectric_constant": 7.85, "mean_born_charges_e": {"Al": 2.74, "N": -2.06, "O": -1.83, "Si": 3.2}}, "run_times": ["r²SCAN+rVV10 relaxation, perturbation theory with a field and Allen–Feldman sums in our DFT code (99 atoms): 321 s on 16 vCPUs (AMD EPYC)."]}